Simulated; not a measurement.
{"formula": "BaGeTe3", "space_group": "C2/m", "property": "spin–orbit splittings at the band edges", "method": {"name": "r²SCAN with spin–orbit coupling", "program": "dft", "known_error": "In our tests on 11 semiconductors with no atom heavier than tellurium, r²SCAN's split-off energies were typically 5% under the measured ones (in Carrier and Wei, arXiv:cond-mat/0403409), while its gaps are usually too narrow, and its spin splittings have had only one test against measurement (Sakano et al., arXiv:1205.3005)."}, "notes": ["The bands, and so the gap, were made self-consistent with spin–orbit coupling, with no atom moved.", "The crystal has an inversion, which with time reversal keeps every level twofold, so no band's spins are split.", "Coordinates of k are in the reciprocal axes of the conventional cell.", "The remaining notes are on the crystal's structure and ground state.", "Without spin–orbit coupling, a narrow gap in r²SCAN+rVV10 of a compound of Sb, Te, Hg or Tl can be too wide as well as too narrow.", "With spin–orbit coupling a gap in r²SCAN+rVV10 is usually too narrow, so it needn't be nearer the real one than the gap without."], "caution": "Some of these results are doubtful; see the notes after them.", "structure": {"cell": {"a": 12.859, "b": 10.406, "c": 5.399, "beta": 92.04}, "sites": [["Ba", "4i", 0.1939, 0, 0.7737], ["Ge", "4g", 0, 0.3317, 0], ["Te", "4i", 0.3915, 0, 0.249], ["Te", "8j", 0.1363, 0.2125, 0.2672]], "relaxed_in": "r²SCAN+rVV10", "starting_structure": "a calculated one from the Alexandria database"}, "values": {"r²SCAN_gap_without_the_coupling_eV": 0.64, "r²SCAN_gap_with_the_coupling_eV": 0.51, "valence_top_at": "Γ", "conduction_bottom_at": "near k = (0, 0.08, 0)", "valence_spin_splitting_meV": 0, "valence_spin_splitting_coefficient_α_eV_Å": 0, "conduction_spin_splitting_meV": 0, "conduction_spin_splitting_coefficient_α_eV_Å": 0}, "ground_state": {"method": "r²SCAN+rVV10", "program": "dft", "energy_above_hull_meV_per_atom": 98, "magnetic_order": "none"}, "notes_on_the_results": {"notes": ["Without the coupling, the valence edge at Γ has three levels within 536 meV. With it, the second pair of levels there lies 376 meV lower than the first, and the third 933 meV lower. The closest fit to one threefold level has a split-off energy of 646 meV. That doesn't count as a value, since levels so far apart may be unrelated, and fit by chance.", "Without the coupling, the conduction edge isn't a threefold level that lies clear of the other bands, so it gets no split-off energy."]}, "run_times": {"this_property": ["r²SCAN single point, 2 runs (10 atoms): 9 s (30 k-points) and 17 s (120 k-points) on 4 vCPUs (AMD EPYC).", "r²SCAN single point with band energies (10 atoms, 75 k-points, bands at 125 k-points): 57 s on 16 vCPUs (AMD EPYC).", "r²SCAN single point with band energies, 2 runs (10 atoms, 75 k-points): 18 s (bands at 20 k-points) and 18 s (bands at 9 k-points) on 4 vCPUs (AMD EPYC).", "r²SCAN+SOC single point with band energies (10 atoms, 48 k-points, with a search for the band edges over many further k-points): 9 s on 16 vCPUs (AMD EPYC).", "Together these used 22 vCPU-minutes."]}}